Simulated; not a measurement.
{"material": "amorphous SiO₂/largely crystalline HfO₂ with an oxide layer of 50% In and 50% La, at 10.9×10¹⁴ cations/cm²", "family": "thinner and thicker dipole layers between amorphous silica and largely crystalline hafnia", "design": {"dopant": "In", "codopant": "La", "share": 50, "cations": 12}, "added_cations_1e14_per_cm2": {"In": 5.44, "La": 5.44}, "method": "Learned potentials made this structure. NEP89 quenched the two films, and PET-MAD relaxed them, and then, with every mass set to 25 u, melted the middle of the stack at 5000 K, held it at 3200 K for 4.5 ps, cooled it to 1400 K in 9 ps and then to 100 K, and relaxed it. r²SCAN at 500 eV (PAW, Γ point, dipole correction) then relaxed it for up to 12 steps, towards 0.12 eV/Å. Atoms tagged 0 stayed where the potentials put them, and those tagged 2 moved as one body. The undoped stacks' and crystalline oxides' values were calculated beforehand in the DFT code, with the same PAW files. A threshold shift is the vacuum step of a blank, which is the same stack with a layer of HfO₂, less this stack's. The blank's layer has as many cations as this one. What HSE06 adds to the blank is taken from a blank with eight. No cell was tested for whether bonds still join the silica to the hafnia.", "check_against_measurements": "At this dose the method failed its check. With La, Al and Y, mean shifts from the blank were 0.37 V off, where predicting no shift gives 0.29, though the three came out in the measured order. From the stack with no layer, which wasn't the check's zero, they were 0.20 V off. The measured values were interpolated or scaled from other doses, and the other elements and quantities are unchecked at this one. No measured shift was compared for In. Measured with La alone, in other stacks: −55 mV for each 10¹⁴/cm² (Suarez-Segovia et al., IEEE Electron Device Letters), and −0.35 V from a cap of unknown dose (Sato et al., VLSI Symposium 2008).", "limits": "There is no silicon channel, gate metal or fixed charge, and the layer was put at the interface by hand. The potentials have no explicit long-range electrostatics. PET-MAD's energies favour large dipoles more than r²SCAN's do, so it probably exaggerates differences between layers. The slab's free faces can set its gap. The melt's height is fixed by an assumed volume for each oxide, which the added thickness mostly repeats.", "note": "This is one small glass. Its step scatters from glass to glass by 0.6 to 1.2 V, depending on the layer, so only the mean of many is a prediction. A state's shares are as the DFT code divides it among the atoms, and another division would give other shares.", "zero_of_the_shifts": "The blank only adds HfO₂ to HfO₂, which should shift nothing, yet its vacuum step lies 0.41 ± 0.05 V from that of the stack with no layer, for an unknown cause. So the zero of these shifts is unsure by about that much, and those from the blank were mostly more negative than the measured ones.", "threshold_shift_of_all_cells_V": {"mean": -0.712, "standard_error": 0.066, "cells": 126, "mean_from_the_stack_with_no_layer": -0.309}, "r2SCAN": {"vacuum_step_hafnia_less_silica_eV": -1.026, "slab_gap_eV": 3.436, "highest_filled_state_shares": {"O": 0.95, "Si": 0.03, "Hf": 0.0, "La": 0.02, "In": 0.01}, "lowest_empty_state_shares": {"O": 0.56, "Si": 0.02, "Hf": 0.05, "La": 0.08, "In": 0.28}, "threshold_shift_V": -0.538, "largest_force_left_eV_per_angstrom": 0.215, "dopants": {"In": {"effective_coordination_number": 4.86, "oxygen_bond_angstrom": 2.119, "share_of_its_oxygens_on_Si": 0.36, "share_of_its_oxygens_on_Hf": 0.52}, "La": {"effective_coordination_number": 5.36, "oxygen_bond_angstrom": 2.439, "share_of_its_oxygens_on_Si": 0.48, "share_of_its_oxygens_on_Hf": 0.48}}, "Si_O_Si_bridges": 40, "oxygens_on_one_Si": 16, "O_O_bonds": 0}, "structure_from_the_learned_potentials": {"cell_angstrom": [10.5, 10.5, 31.0], "elements": "O O O O O O Si O O O O O Si Si O O Si O O Si O O Si Si O O O Si O Si Si O O O O O Si O O O Si O O Si Si Si O Si Si Si Si Si O O Si Si O O O O O Si O O Si O O O O O O O Hf O Hf Hf O Hf Hf Hf O Hf O O O O O O O Hf Hf O Hf Hf O O O O Hf O O O Hf O O O O Hf O O O O O Hf O O O Hf Hf Hf O Hf O O O Hf Hf O O O O O O O O O O Hf Hf O O O Hf O La O O In In O La La O O O In O O O O La O In In O O O O O La O O La In", "tags": "110111010000111101000011111101010110011010100010111110011111100110000001211121212222122121212111212211212112111221112111122221221122122221211122111111111111111111111111111111", "positions_angstrom": [[9.268, 3.226, 11.436], [3.06, 9.368, 13.364], [5.738, 10.232, 6.462], [5.3, 7.004, 14.13], [5.495, 0.646, 18.067], [4.433, 1.704, 10.835], [6.43, 6.566, 7.69], [0.772, 4.898, 11.394], [1.25, 0.537, 7.575], [0.655, 1.933, 5.455], [3.642, 8.702, 6.9], [6.142, 5.999, 9.212], [2.217, 4.863, 12.147], [3.613, 7.248, 10.801], [10.064, 1.323, 9.266], [6.526, 9.963, 15.846], [0.728, 7.141, 8.091], [2.229, 1.829, 9.613], [9.621, 7.134, 5.545], [8.644, 1.46, 8.43], [10.139, 5.967, 7.849], [3.02, 0.403, 5.782], [5.367, 9.96, 16.929], [5.363, 2.666, 14.629], [6.756, 6.469, 11.883], [7.634, 1.449, 12.099], [8.683, 5.518, 10.438], [9.631, 4.846, 11.638], [0.461, 9.756, 5.35], [5.87, 7.576, 12.746], [0.999, 1.764, 8.612], [3.3, 5.726, 11.283], [2.16, 6.698, 7.439], [0.767, 7.54, 9.634], [6.703, 3.969, 11.057], [4.944, 6.432, 6.976], [1.363, 0.512, 5.959], [7.728, 2.3, 9.459], [10.018, 7.572, 11.978], [7.773, 0.113, 8.203], [3.538, 0.848, 9.776], [8.379, 9.39, 6.033], [4.586, 2.524, 16.093], [7.14, 9.61, 7.09], [4.124, 10.233, 6.84], [3.674, 7.267, 7.611], [1.264, 0.387, 15.388], [10.28, 2.947, 6.44], [0.67, 8.151, 11.112], [7.039, 5.518, 10.596], [2.426, 9.871, 11.988], [7.728, 2.683, 11.054], [0.297, 3.094, 14.047], [0.056, 8.493, 7.496], [9.87, 8.713, 6.043], [3.637, 2.013, 12.244], [2.328, 1.031, 12.35], [6.838, 2.083, 14.95], [2.948, 3.44, 12.222], [4.783, 7.969, 11.605], [5.278, 4.164, 14.141], [9.252, 5.818, 6.492], [8.962, 2.128, 6.978], [2.27, 7.946, 11.492], [1.042, 4.287, 14.805], [9.746, 4.379, 5.849], [3.961, 7.389, 9.206], [6.796, 8.162, 7.754], [7.65, 5.815, 6.898], [4.055, 0.388, 8.333], [0.745, 3.134, 7.755], [3.226, 9.973, 10.553], [5.171, 6.697, 24.12], [5.143, 4.261, 21.875], [5.199, 0.486, 20.166], [0.377, 6.932, 16.968], [5.17, 2.813, 25.594], [6.957, 8.397, 21.494], [3.42, 4.109, 25.224], [1.663, 0.607, 20.041], [1.671, 2.813, 25.596], [6.922, 9.36, 25.221], [10.421, 0.33, 23.835], [6.92, 2.859, 23.639], [8.824, 1.65, 17.558], [5.173, 8.065, 25.591], [5.17, 0.005, 25.646], [1.678, 9.532, 21.552], [3.419, 2.858, 23.639], [8.565, 5.731, 20.175], [3.421, 9.359, 25.221], [8.702, 9.521, 21.793], [6.918, 4.109, 25.224], [10.426, 3.046, 21.635], [5.136, 9.5, 21.614], [6.757, 4.501, 19.985], [3.421, 0.331, 23.832], [8.624, 1.712, 21.994], [8.669, 6.695, 24.122], [10.424, 8.109, 23.635], [1.599, 1.34, 18.113], [7.029, 9.827, 19.967], [10.421, 9.357, 25.222], [1.646, 1.711, 21.92], [3.422, 5.582, 23.834], [1.062, 8.663, 17.792], [1.494, 4.214, 21.376], [1.67, 6.695, 24.119], [6.947, 1.868, 19.931], [3.386, 9.8, 19.693], [3.5, 1.766, 20.082], [8.671, 8.064, 25.592], [8.67, 0.006, 25.65], [6.872, 3.13, 21.535], [8.85, 7.599, 16.985], [1.264, 5.52, 18.169], [10.422, 2.857, 23.642], [8.661, 0.502, 20.342], [10.431, 8.393, 21.47], [3.392, 3.162, 21.481], [5.847, 5.424, 17.362], [5.172, 1.446, 24.121], [3.422, 8.108, 23.637], [1.67, 5.255, 25.647], [5.17, 5.255, 25.648], [5.151, 5.666, 20.352], [1.67, 1.445, 24.123], [8.672, 2.814, 25.596], [8.793, 4.244, 21.52], [3.546, 7.176, 19.822], [8.667, 5.255, 25.65], [6.919, 5.581, 23.834], [1.748, 7.032, 21.95], [6.924, 8.11, 23.636], [1.67, 8.063, 25.59], [6.923, 0.333, 23.833], [1.672, 0.004, 25.649], [3.379, 8.432, 21.491], [10.42, 4.109, 25.225], [9.004, 4.775, 18.509], [5.196, 6.968, 21.927], [8.543, 6.989, 21.973], [8.673, 1.446, 24.124], [10.418, 5.581, 23.836], [6.84, 2.727, 17.591], [2.034, 3.587, 15.928], [10.29, 6.909, 20.082], [2.205, 8.97, 15.124], [3.155, 8.394, 18.057], [9.214, 5.302, 13.101], [8.924, 7.358, 13.906], [4.241, 5.519, 15.568], [10.335, 2.01, 19.961], [2.662, 7.252, 16.306], [6.944, 7.049, 19.83], [7.069, 0.227, 13.906], [5.271, 1.713, 21.927], [3.559, 4.553, 19.951], [4.632, 1.689, 13.491], [0.275, 8.079, 15.197], [9.844, 10.175, 16.585], [10.332, 9.939, 19.903], [2.742, 1.538, 16.355], [6.967, 7.102, 17.607], [3.752, 10.038, 16.47], [0.095, 5.255, 15.716], [9.093, 10.398, 14.331], [0.786, 9.764, 11.544], [1.982, 5.227, 13.752], [10.229, 1.3, 12.911], [6.924, 8.792, 13.058], [5.346, 8.467, 17.666], [0.175, 3.372, 17.782], [1.777, 5.87, 20.114]]}, "structure_after_r2SCAN": {"cell_angstrom": [10.5, 10.5, 31.0], "elements": "O O O O O O Si O O O O O Si Si O O Si O O Si O O Si Si O O O Si O Si Si O O O O O Si O O O Si O O Si Si Si O Si Si Si Si Si O O Si Si O O O O O Si O O Si O O O O O O O Hf O Hf Hf O Hf Hf Hf O Hf O O O O O O O Hf Hf O Hf Hf O O O O Hf O O O Hf O O O O Hf O O O O O Hf O O O Hf Hf Hf O Hf O O O Hf Hf O O O O O O O O O O Hf Hf O O O Hf O La O O In In O La La O O O In O O O O La O In In O O O O O La O O La In", "tags": "110111010000111101000011111101010110011010100010111110011111100110000001211121212222122121212111212211212112111221112111122221221122122221211122111111111111111111111111111111", "positions_angstrom": [[9.224, 3.243, 11.309], [3.176, 9.383, 13.264], [5.738, 10.232, 6.462], [5.712, 7.152, 14.262], [5.304, 1.117, 17.603], [4.451, 1.821, 10.73], [6.43, 6.566, 7.69], [0.739, 4.857, 11.078], [1.25, 0.537, 7.575], [0.655, 1.933, 5.455], [3.642, 8.702, 6.9], [6.142, 5.999, 9.212], [2.131, 4.888, 11.91], [3.599, 7.217, 10.777], [10.058, 1.325, 9.271], [6.306, 10.226, 15.487], [0.728, 7.141, 8.091], [2.216, 1.805, 9.622], [9.621, 7.134, 5.545], [8.644, 1.46, 8.43], [10.139, 5.967, 7.849], [3.02, 0.403, 5.782], [5.138, 10.389, 16.542], [5.332, 3.001, 14.383], [6.844, 6.547, 11.861], [7.507, 1.505, 11.939], [8.659, 5.55, 10.299], [9.626, 4.848, 11.439], [0.461, 9.756, 5.35], [5.959, 7.663, 12.743], [0.999, 1.764, 8.612], [3.266, 5.665, 11.07], [2.16, 6.698, 7.439], [0.798, 7.558, 9.617], [6.678, 4.038, 11.022], [4.944, 6.432, 6.976], [1.363, 0.512, 5.959], [7.691, 2.367, 9.358], [9.961, 7.742, 11.884], [7.773, 0.113, 8.203], [3.563, 0.872, 9.752], [8.379, 9.39, 6.033], [4.432, 2.971, 15.785], [7.14, 9.61, 7.09], [4.124, 10.233, 6.84], [3.674, 7.267, 7.611], [1.124, 0.621, 14.875], [10.28, 2.947, 6.44], [0.691, 8.213, 11.072], [7.037, 5.575, 10.571], [2.516, 9.92, 11.924], [7.673, 2.744, 10.945], [0.096, 3.252, 13.984], [0.056, 8.493, 7.496], [9.87, 8.713, 6.043], [3.647, 2.114, 12.127], [2.414, 1.064, 12.275], [6.784, 2.443, 14.821], [2.823, 3.47, 12.174], [4.734, 7.823, 11.7], [5.187, 4.463, 13.812], [9.252, 5.818, 6.492], [8.962, 2.128, 6.978], [2.271, 7.916, 11.475], [0.817, 4.579, 14.496], [9.746, 4.379, 5.849], [3.961, 7.389, 9.206], [6.796, 8.162, 7.754], [7.65, 5.815, 6.898], [4.055, 0.388, 8.333], [0.745, 3.134, 7.755], [3.363, 9.977, 10.534], [4.995, 7.102, 23.545], [5.01, 4.672, 21.243], [4.988, 0.882, 19.689], [-0.046, 7.123, 16.862], [4.994, 3.218, 25.018], [6.775, 8.805, 20.923], [3.244, 4.514, 24.648], [1.482, 0.984, 19.547], [1.495, 3.219, 25.02], [6.746, 9.765, 24.646], [10.245, 0.735, 23.26], [6.744, 3.264, 23.064], [8.543, 1.686, 17.587], [4.997, 8.47, 25.016], [4.994, 0.41, 25.07], [1.464, 9.913, 20.99], [3.243, 3.263, 23.063], [8.371, 6.161, 19.577], [3.245, 9.765, 24.646], [8.533, 9.913, 21.178], [6.742, 4.514, 24.648], [10.279, 3.471, 21.096], [4.952, 9.908, 21.123], [6.668, 4.886, 19.383], [3.245, 0.736, 23.256], [8.484, 2.136, 21.385], [8.493, 7.1, 23.546], [10.248, 8.515, 23.059], [1.314, 1.537, 17.52], [6.811, 10.264, 19.445], [10.245, 9.762, 24.647], [1.48, 2.089, 21.392], [3.246, 5.987, 23.259], [0.929, 8.834, 17.403], [1.379, 4.611, 20.949], [1.494, 7.1, 23.544], [6.676, 2.284, 19.467], [3.211, 10.184, 19.212], [3.277, 2.164, 19.496], [8.495, 8.469, 25.017], [8.494, 0.411, 25.075], [6.726, 3.58, 20.991], [8.535, 7.91, 16.592], [1.129, 5.706, 17.761], [10.246, 3.262, 23.066], [8.458, 0.963, 19.656], [10.213, 8.8, 20.851], [3.268, 3.547, 20.923], [5.319, 5.996, 17.348], [4.996, 1.851, 23.545], [3.246, 8.514, 23.061], [1.494, 5.66, 25.071], [4.994, 5.66, 25.072], [4.99, 6.057, 19.638], [1.495, 1.85, 23.548], [8.496, 3.22, 25.021], [8.667, 4.678, 20.918], [3.347, 7.533, 19.339], [8.491, 5.66, 25.074], [6.743, 5.986, 23.258], [1.515, 7.433, 21.386], [6.748, 8.515, 23.06], [1.494, 8.469, 25.015], [6.747, 0.738, 23.258], [1.496, 0.41, 25.073], [3.216, 8.82, 20.96], [10.244, 4.514, 24.65], [8.908, 5.286, 17.845], [5.033, 7.365, 21.32], [8.43, 7.385, 21.37], [8.497, 1.852, 23.549], [10.242, 5.987, 23.26], [6.673, 3.069, 17.226], [1.905, 3.951, 15.6], [10.095, 7.347, 19.328], [1.979, 9.149, 14.844], [3.012, 8.714, 17.624], [9.332, 5.344, 12.908], [8.828, 7.361, 13.777], [3.998, 5.684, 15.357], [10.312, 2.463, 19.419], [2.765, 7.546, 15.909], [6.801, 7.489, 19.268], [6.973, 0.43, 13.665], [5.032, 2.139, 21.393], [3.385, 4.908, 19.379], [4.69, 1.87, 13.344], [0.091, 8.258, 15.034], [9.814, 10.434, 16.382], [10.14, 10.344, 19.281], [2.573, 1.859, 15.867], [6.584, 7.581, 17.02], [3.559, 10.45, 16.06], [-0.107, 5.578, 15.401], [8.97, 10.691, 14.204], [0.893, 9.825, 11.46], [1.791, 5.429, 13.43], [10.279, 1.364, 12.814], [6.928, 8.962, 12.83], [5.133, 8.986, 17.406], [0.011, 3.658, 17.308], [1.635, 6.215, 19.653]]}, "run_times": ["melt and quench of 2 cells with the learned potential PET-MAD, 64 runs (174 atoms): 2,218 to 4,965 s each on 4 vCPUs (AMD EPYC, Intel Xeon).", "r²SCAN relaxation, 128 runs (174 atoms): 149 to 1,180 s each on 16 vCPUs (AMD EPYC, Intel Xeon).", "HSE06 single point, 4 runs (174 atoms): 470 to 795 s each on 16 vCPUs (AMD EPYC, Intel Xeon)."]}